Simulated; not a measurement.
{"formula": "LiGeBO4", "space_group": "I-4", "property": "Seebeck coefficient against doping and temperature", "of": {"carriers": "electrons"}, "method": {"name": "Boltzmann equation at a constant relaxation time, on HSE06's bands with spin–orbit coupling, as our own script fitted them to its levels and r²SCAN's", "program": "The DFT code and BoltzTraP2 26.3.1", "known_error": "In our only tests with gaps over 1 eV in r²SCAN, on three oxides and TiCoSb, whose gaps reach 2.2 eV, it fell short of all 14 measured coefficients, typically by a third."}, "notes": ["BoltzTraP2 interpolated the bands from 279 k-points that symmetry leaves distinct, and misses further points near the edges by about 1 meV.", "Each mass is that of one parabolic band with as many electrons and the same conductivity or Seebeck coefficient.", "The values without an axis are for grains of all orientations side by side.", "While one sign of carrier conducts, the coefficient depends on how the relaxation time changes with energy, and not on its length. The second set of values has scattering in proportion to the density of states, which in doped crystals missed measurements by more, nearly always falling short, and sometimes had the wrong sign.", "The highest power factor is sought among the dopings of 10¹⁷ to 10²¹ per cm³ that give the coefficient the carriers' own sign, and leave the Fermi level within 0.5 eV of the gap.", "Doping only moves the Fermi level in the static crystal's bands, which is crude at 10²¹ per cm³. Phonon drag and polarons are left out, and whether the crystal can be so doped or so heated isn't calculated.", "The remaining notes are on the crystal's structure and ground state.", "The gap in r²SCAN is typically 20 to 30% too narrow, by our tests."], "caution": "Some of these results are doubtful; see the notes after them.", "values": {"net_doping_per_cm3": [1e+18, 1e+19, 1e+20, 1e+21], "seebeck_coefficient_microvolt_per_K": {"300 K": [-422, -230, -78, null], "600 K": [-513, -317, -139, null], "900 K": [-567, -370, -184, null]}, "seebeck_coefficient_with_scattering_by_density_of_states_microvolt_per_K": {"300 K": [-373, -186, -50, null], "600 K": [-463, -268, -99, null], "900 K": [-515, -318, -136, null]}, "seebeck_coefficient_by_axis_microvolt_per_K": {"a": {"300 K": [-422, -230, -78, null], "600 K": [-513, -317, -139, null], "900 K": [-567, -370, -183, null]}, "c": {"300 K": [-422, -230, -79, null], "600 K": [-513, -317, -139, null], "900 K": [-567, -370, -184, null]}}, "conductivity_over_relaxation_time_1e18_per_ohm_m_s": {"300 K": [0.048, 0.48, 4.6, null], "600 K": [0.046, 0.46, 4.5, null], "900 K": [0.044, 0.44, 4.3, null]}, "conductivity_over_relaxation_time_by_axis_1e18_per_ohm_m_s": {"a": {"300 K": [0.046, 0.46, 4.4, null], "600 K": [0.044, 0.44, 4.2, null], "900 K": [0.043, 0.42, 4.1, null]}, "c": {"300 K": [0.052, 0.52, 5.0, null], "600 K": [0.05, 0.5, 4.9, null], "900 K": [0.049, 0.48, 4.7, null]}}, "fermi_level_above_the_conduction_band_bottom_eV": {"300 K": [-0.06, 0.01, 0.13, null], "600 K": [-0.18, -0.06, 0.11, null], "900 K": [-0.32, -0.13, 0.08, null]}, "conductivity_mass_in_electron_masses": {"300 K": [0.59, 0.59, 0.62, null], "600 K": [0.61, 0.61, 0.63, null], "900 K": [0.63, 0.64, 0.65, null]}, "seebeck_mass_in_electron_masses": {"300 K": [0.58, 0.58, 0.58, null], "600 K": [0.58, 0.58, 0.59, null], "900 K": [0.59, 0.59, 0.6, null]}, "highest_power_factor_over_relaxation_time_1e10_W_per_m_K2_s": {"300 K": 3.1, "600 K": 8.6, "900 K": 15}, "doping_at_that_power_factor_per_cm3": {"300 K": 4e+19, "600 K": 1e+20, "900 K": 2e+20}, "seebeck_coefficient_at_that_power_factor_microvolt_per_K": {"300 K": -136, "600 K": -134, "900 K": -138}, "gap_of_these_bands_eV": 6.78}, "structure": {"cell": {"a": 4.496, "c": 6.909}, "sites": [["Li", "2a", 0, 0, 0], ["Ge", "2b", 0, 0, 0.5], ["B", "2c", 0, 0.5, 0.25], ["O", "8g", 0.1706, 0.287, 0.3679]], "relaxed_in": "r²SCAN", "starting_structure": "a measured one from the Crystallography Open Database"}, "ground_state": {"method": "r²SCAN", "program": "dft", "energy_above_hull_meV_per_atom": 0, "magnetic_order": "none"}, "notes_on_the_results": {"notes": ["The bands are r²SCAN's, corrected by a fit to HSE06's own levels at 62 k-points. Near the edges the fit misses a point that is left out of it by about 7 meV, on average.", "The bands have a gap of 6.78 eV, against a gap of 5.51 eV in r²SCAN with spin–orbit coupling.", "Within 0.3 eV of their bottom, the conduction bands have minima at Γ (one valley).", "A null Seebeck coefficient at one doping is where the Fermi level would lie over 0.5 eV beyond the gap, which wasn't calculated."]}, "run_times": {"this_property": ["r²SCAN+SOC single point with band energies, 3 runs (7 atoms, 5×5×5 k-mesh): from 6 s (bands at 54 k-points) to 15 s (bands at 87 k-points) on 16 vCPUs (Intel Xeon), summing to 31 s.", "r²SCAN+SOC single point with band energies, 2 runs (7 atoms, 5×5×5 k-mesh): 11 s (bands at 14 k-points) and 15 s (bands at 21 k-points) on 4 vCPUs (Intel Xeon).", "Gaussian-process model of a hybrid's correction to the bands, 3 runs: 1 to 3 s each on 4 vCPUs (AMD EPYC), summing to 6 s.", "HSE06+SOC single point with band energies, 2 runs (7 atoms, 75 k-points, light settings): 50 s (bands at 20 k-points) and 54 s (bands at 28 k-points) on 16 vCPUs (Intel Xeon).", "BoltzTraP2, band interpolation and Boltzmann transport (7 atoms, 12 bands, 279 irreducible k-points): 15 s on 4 vCPUs (AMD EPYC).", "BoltzTraP2, band interpolation and search for valleys (7 atoms, 12 bands, 279 irreducible k-points): 5 s on 4 vCPUs (AMD EPYC).", "Together these used 39 vCPU-minutes."]}}